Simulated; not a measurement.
{"formula": "MgCr2O4", "space_group": "Cmcm", "property": "surface energy and band edges", "of": {"face": "(1 3 0)", "termination": "O, with Mg at 0.11 Å beneath it as cut"}, "method": {"name": "r²SCAN+U (U = 1 eV on Cr) on a slab, with HSE06 for the band edges that are marked so", "program": "dft", "known_error": "Magnets with a gap are untested, and on ten faces of other crystals ionisation energies were on average 0.8 eV too low in r²SCAN and 0.4 eV off in HSE06, and up to 1.7 and 1.1 too low. No slab in those tests had a U."}, "notes": ["The slab was started in the crystal's magnetic order, and no other was tried at the face.", "The band edges are the crystal's own, and leave out the face's states in the gap.", "The moments are sizes, for each element's outermost atoms, however deep those lie. Each is within a sphere whose radius is about 0.4 of its atom's shortest bond, so a change in that bond at the face changes the value by that alone.", "The cut breaks 12.9 Cr–O (1.98 to 2.03 Å) and 9.7 Mg–O (2.02 to 2.24 Å) bonds per nm², for the two new faces together.", "With a U, the d or f electrons at a face may have several states, and no other was sought.", "The slab is bare and stoichiometric. A learned potential (PET-OMat) chose its cut and starting positions, from which r²SCAN+U relaxed it, with its middle held. A reconstruction may have been missed.", "The remaining notes are on the crystal's structure and ground state.", "A real form can lie above another if it is made at high pressure or temperature. DFT can also misrank two forms, as r²SCAN puts rutile above anatase, and hcp Co above bcc.", "In our tests on oxides, the gap in r²SCAN with a U missed measured ones by 0.5 eV on average, and was about as often too wide as too narrow.", "r²SCAN+U can choose the wrong magnetic order, or give one to a crystal that really has none."], "caution": "The crystal's structure or ground state is in some doubt; see the notes after the results.", "structure": {"cell": {"a": 2.839, "b": 9.535, "c": 9.691}, "sites": [["Mg", "4c", 0, 0.1121, 0.25], ["Cr", "8f", 0, 0.367, 0.0719], ["O", "4a", 0, 0, 0], ["O", "4c", 0, 0.4617, 0.25], ["O", "8f", 0, 0.2718, 0.6142]], "relaxed_in": "r²SCAN+U (U = 1 eV on Cr)", "starting_structure": "a calculated one from the Materials Project", "slab": {"atoms": 140, "thickness_A": 21.2, "surface_cell": {"a": 6.38, "b": 9.69, "gamma": 90.0}}}, "values": {"surface_energy_J_per_m2": 1.48, "ionisation_energy_eV": 4.65, "electron_affinity_eV": 1.75, "ionisation_energy_hse06_eV": 5.55, "electron_affinity_hse06_eV": 1.13, "gap_at_face_eV": 1.91, "empty_surface_states_below_conduction_bottom_eV": 0.98, "tensile_surface_stress_averaged_over_directions_N_per_m": 2.6, "outer_atoms_move_out_from_slab_middle_A": {"O": 0.06}, "moment_within_spheres_of_topmost_atoms_μB": {"Cr": 2.37}, "their_moment_within_spheres_in_the_crystal_μB": {"Cr": 2.38}}, "ground_state": {"method": "r²SCAN+U", "program": "dft", "energy_above_hull_meV_per_atom": 97, "magnetic_order": "antiferromagnetic"}, "notes_on_the_results": {"notes": ["The remaining notes are on the crystal's structure and ground state.", "The crystal lies 97 meV per atom above another structure of this formula, a measured one (COD 1543900) in space group Fd-3m.", "In rougher runs, whose k-points may differ, another magnetic order lies only 1.0 meV per Cr below the one that is given, and has a gap in r²SCAN+U that is about 0.4 eV narrower."]}, "run_times": {"this_property": ["The learned potential PET-OMat, first guess at the structure, which DFT may not use (28 atoms): 11 s on 4 vCPUs (AMD EPYC).", "The learned potential PET-OMat, screening and relaxations of candidate slabs, 5 runs: from 14 s (at most 96 atoms) to 6.7 min (at most 200 atoms, 6 faces) on 16 vCPUs (AMD EPYC), summing to 14 min.", "r²SCAN+U relaxation in a fixed cell, 8 runs (spin-polarised, cell with vacuum): from 44 s (56 atoms, 12 k-points, 5 steps) to 5.1 min (224 atoms, 3 k-points, 7 steps) on 16 vCPUs (AMD EPYC), summing to 21 min.", "r²SCAN+U single point, 15 runs (spin-polarised): from 8 s (28 atoms, 48 k-points) to 4.2 min (224 atoms, 4 k-points, cell with vacuum) on 16 vCPUs (AMD EPYC), summing to 21 min.", "r²SCAN+U single point with band energies, 5 runs (spin-polarised): from 8 s (28 atoms, 40 k-points, bands at 1 k-point) to 10 min (224 atoms, 4 k-points, bands at 11 k-points, cell with vacuum) on 16 vCPUs (AMD EPYC), summing to 26 min.", "HSE06 single point with band energies (28 atoms, 40 k-points, bands at 6 k-points, spin-polarised): 68 s on 16 vCPUs (AMD EPYC).", "HSE06 single point, 3 runs (spin-polarised, cell with vacuum): from 3.0 min (56 atoms, 9 k-points) to 8.2 min (140 atoms, 2 k-points) on 16 vCPUs (AMD EPYC), summing to 15 min.", "Together these used 26 vCPU-hours.", "These runs were for 4 cuts of its faces together."]}}